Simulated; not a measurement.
{"material": "AgSbO₃/K₀.₅Ag₀.₅SbO₃ on AgSbO₃(001)", "family": "junctions of perovskite oxides", "design": {"substrate": "AgSbO3", "face": "001", "first": "AgSbO3", "second": "K0.5Ag0.5SbO3"}, "junction": "AgSbO₃/K₀.₅Ag₀.₅SbO₃ on AgSbO₃(001)", "structure": "perovskite", "substrate": "AgSbO₃", "face": "(001)", "method": {"program": "dft", "version": "0.2.0 for most permittivities and relaxations of superlattices", "settings": "PAW at 520 eV. Each layer is relaxed in r²SCAN as a strained bulk crystal. Its band edges are those of a dielectric-dependent hybrid, which is PBE0 with its share of exact exchange set once to the inverse of the layer's electronic permittivity in r²SCAN. r²SCAN adds the shifts from a finer k-mesh and from spin–orbit coupling. The potentials at the atoms of an r²SCAN superlattice line up the two layers, whose middles are held while the interfaces relax, and the barriers are the mean of its two interfaces'."}, "check_against_measurements": {"summary": "The barrier for holes was compared with five measured junctions (Schafranek et al., 2011; Treske et al., 2015; Baniecki et al., 2017; Kim et al., 2019; Hoffmann et al., 2026), which are too few for a verdict. Two of the five are photoemission values that their authors think 0.3 and 0.4 eV too small, and two more junctions were left out since laboratories disagree. Its mean error was 0.58 eV in a value, more than the measured values' mean size of 0.34 eV, and 0.43 eV in a change between two junctions, which beats predicting no change (0.73 eV) only through one of the five. Two barriers calculated as 1.1 eV were measured as 0.16 and 0.30 eV, and one calculated as −0.54 eV as 0.15 eV. HSE06, which hadn't been chosen beforehand, did better on the same five, with 0.37 eV in a value and 0.16 eV in a change. The barrier for electrons did worse than predicting no change, with a mean error of 1.2 eV on six junctions, whose values were derived from valence offsets and gaps, or from tunnelling fits that their authors call underestimates (Kim et al., 2017 and 2019; Cho et al., 2021). Alloys and the gaps are unchecked.", "properties": {"barrier for holes": {"bar": "missed, with too few cases, an error in a change of 0.43 eV, against a bar of 0.35 and 0.73 for predicting no change, and an error in a value of 0.58 eV, against a bar of 0.17", "least_change_taken_as_resolved": "0.75 eV"}}, "failed": {"barrier for electrons": "an error in a change of 0.83 eV, against a bar of 0.13 and 0.27 for predicting no change"}}, "warnings": "An alloy is one small ordered cell, the interfaces are undoped, and the atoms don't vibrate. Whether a layer could be grown, or would relax its strain, separate or take another structure, is untested. Each bulk layer keeps a centre of inversion, so a ferroelectric is calculated unpolarised. The superlattice's free planes can polarise. In five junctions with a titanate, barring their moves in the plane changed the r²SCAN line-up by up to 0.05 eV. Relaxed in the DFT code's r²SCAN, eleven alloys' lattice constants lay from 0.1% below to 0.8% above the interpolated ones, so an alloy's strains can be out by that much. Two B cations in equal amounts are in rock-salt order, whose gap may be far from a random alloy's. The layers share an AO plane at one interface and a BO₂ plane at the other, and the barriers are the mean of the two. Those planes leave no charge even where the cations' valences differ, so any electron gas is left out.", "definitions": "The barrier for electrons is the second layer's conduction edge less the first's, and that for holes is the first's valence edge less the second's. Of the four methods, the last is the result, and the only one that the check against measurements speaks of. The substrate only sets the lattice in the plane. Strain is positive under tension, against a lattice that in an alloy is interpolated linearly between calculated ones.", "barriers_from_the_first_layer_into_the_second_eV": {"r²SCAN": {"electrons": 0.004, "holes": 0.038}, "HSE06": {"electrons": -0.044, "holes": 0.022}, "dielectric-dependent hybrid": {"electrons": -0.001, "holes": 0.158}, "that hybrid with spin–orbit coupling": {"electrons": 0.002, "holes": 0.171}}, "calculated_alignment": "between straddling and staggered, as one barrier is under 0.1 eV", "layers": [{"material": "AgSbO₃", "is_an_ordered_model_of_an_alloy": false, "strains_along_the_cell_vectors_in_the_plane_percent": [0.0, 0.0], "principal_strains_in_the_plane_percent": [-0.0, -0.0], "strain_along_the_growth_percent": 0.02, "mean_bonds_A": {"Sb–O": 1.999}, "mean_B_O_B_angles_degrees": {"in the plane": 155.1, "across the plane": 155.3}, "electronic_permittivity_r2scan": 6.02, "share_of_exact_exchange": 0.166, "orbitals_of_the_edges_r2scan": {"valence": {"O 2s": 0.007, "O 2p": 0.34, "Sb 5p": 0.006, "Ag 4d": 0.645}, "conduction": {"O 2s": 0.175, "O 2p": 0.364, "Sb 5s": 0.211, "Ag 5s": 0.16, "Ag 4d": 0.089}}, "gap_eV": {"r²SCAN": 0.19, "HSE06": 1.049, "dielectric-dependent hybrid": 1.058, "that hybrid with spin–orbit coupling": 1.001}, "structure_before_relaxing_A": {"symbols": ["O", "O", "O", "O", "O", "O", "O", "O", "O", "O", "O", "O", "Sb", "Sb", "Sb", "Sb", "Ag", "Ag", "Ag", "Ag"], "cell": [[5.521, 0.0, 0.0], [0.0, 5.521, 0.0], [0.0, 0.0, 7.808]], "positions": [[1.242225, 1.518275, -0.195197], [4.002725, 1.242225, 0.195197], [1.518275, 4.278775, -0.195197], [4.278775, 4.002725, 0.195197], [0.276054, 0.0, 1.952], [2.484446, 2.7605, 1.952], [1.518275, 1.242225, 4.099197], [4.278775, 1.518275, 3.708803], [1.242225, 4.002725, 4.099197], [4.002725, 4.278775, 3.708803], [-0.276054, 0.0, 5.856], [3.036554, 2.7605, 5.856], [0.0, 0.0, 0.0], [2.7605, 2.7605, 0.0], [0.0, 0.0, 3.904], [2.7605, 2.7605, 3.904], [2.7605, 0.0, 1.952], [0.0, 2.7605, 1.952], [2.7605, 0.0, 5.856], [0.0, 2.7605, 5.856]]}, "structure_after_relaxing_A": {"symbols": ["O", "O", "O", "O", "O", "O", "O", "O", "O", "O", "O", "O", "Sb", "Sb", "Sb", "Sb", "Ag", "Ag", "Ag", "Ag"], "cell": [[5.521, 0.0, 0.0], [0.0, 5.521, 0.0], [0.0, 0.035049, 7.809825]], "positions": [[1.162077, 1.632699, 7.508293], [3.922577, 1.162849, 0.301533], [1.598423, 4.393199, 7.508293], [4.358923, 3.923349, 0.301533], [0.427172, 0.008762, 1.952456], [2.333328, 2.769262, 1.952456], [1.598423, 1.180374, 4.206445], [4.358923, 1.615175, 3.60338], [1.162077, 3.940874, 4.206445], [3.922577, 4.375675, 3.60338], [5.093828, 0.026286, 5.857369], [3.187672, 2.786786, 5.857369], [0.0, -0.0, -0.0], [2.7605, 2.7605, -0.0], [0.0, 0.017524, 3.904913], [2.7605, 2.778024, 3.904913], [2.757828, 0.008762, 1.952456], [0.002672, 2.769262, 1.952456], [2.763172, 0.026286, 5.857369], [-0.002672, 2.786786, 5.857369]]}}, {"material": "K₀.₅Ag₀.₅SbO₃", "is_an_ordered_model_of_an_alloy": true, "strains_along_the_cell_vectors_in_the_plane_percent": [-0.77, -0.77], "principal_strains_in_the_plane_percent": [-0.77, -0.77], "strain_along_the_growth_percent": 0.71, "mean_bonds_A": {"Sb–O": 1.99}, "mean_B_O_B_angles_degrees": {"in the plane": 160.9, "across the plane": 161.3}, "electronic_permittivity_r2scan": 5.38, "share_of_exact_exchange": 0.186, "orbitals_of_the_edges_r2scan": {"valence": {"O 2p": 0.386, "Ag 4d": 0.606}, "conduction": {"O 2s": 0.143, "O 2p": 0.475, "Sb 5s": 0.246, "K 4s": 0.026, "Ag 5s": 0.036, "Ag 4d": 0.072}}, "gap_eV": {"r²SCAN": 0.232, "HSE06": 1.027, "dielectric-dependent hybrid": 1.215, "that hybrid with spin–orbit coupling": 1.174}, "structure_before_relaxing_A": {"symbols": ["O", "O", "O", "O", "O", "O", "O", "O", "O", "O", "O", "O", "Sb", "Sb", "Sb", "Sb", "K", "Ag", "K", "Ag"], "cell": [[5.521, 0.0, 0.0], [0.0, 5.521, 0.0], [0.0, 0.0, 7.904711]], "positions": [[1.242225, 1.518275, -0.197635], [4.002725, 1.242225, 0.197635], [1.518275, 4.278775, -0.197635], [4.278775, 4.002725, 0.197635], [0.276026, 0.0, 1.976178], [2.484474, 2.7605, 1.976178], [1.242225, 1.518275, 4.14999], [4.002725, 1.242225, 3.75472], [1.518275, 4.278775, 4.14999], [4.278775, 4.002725, 3.75472], [-0.276026, 0.0, 5.928533], [3.036526, 2.7605, 5.928533], [0.0, 0.0, 0.0], [2.7605, 2.7605, 0.0], [0.0, 0.0, 3.952355], [2.7605, 2.7605, 3.952355], [2.7605, 0.0, 1.976178], [0.0, 2.7605, 1.976178], [2.7605, 0.0, 5.928533], [0.0, 2.7605, 5.928533]]}, "structure_after_relaxing_A": {"symbols": ["O", "O", "O", "O", "O", "O", "O", "O", "O", "O", "O", "O", "Sb", "Sb", "Sb", "Sb", "K", "Ag", "K", "Ag"], "cell": [[5.521, 0.0, 0.0], [0.0, 5.521, 0.0], [0.0, 0.0, 7.923657]], "positions": [[1.206011, 1.554455, 7.600535], [3.963965, 1.203498, 2.7e-05], [1.557035, 4.317502, 7.923631], [4.314989, 3.966545, 0.323122], [0.154181, 0.286756, 1.980914], [2.473691, 2.606379, 1.980914], [1.206011, 1.554455, 4.284951], [3.963965, 1.203498, 3.961802], [1.557035, 4.317502, 3.961855], [4.314989, 3.966545, 3.638706], [5.366819, -0.286756, 5.942743], [3.047309, 2.914621, 5.942743], [0.0, 0.0, -0.0], [2.7605, 2.7605, -0.0], [0.0, 0.0, 3.961829], [2.7605, 2.7605, 3.961829], [2.799755, -0.039303, 1.980914], [0.030144, 2.730032, 1.980914], [2.721245, 0.039303, 5.942743], [-0.030144, 2.790968, 5.942743]]}}], "superlattice": {"thicknesses_A": {"AgSbO₃": 21.5, "K₀.₅Ag₀.₅SbO₃": 25.8}, "atoms_held": [1, 3, 6, 8, 11, 14, 17, 20, 23, 26, 29, 31, 34, 36, 39, 42, 45, 48, 51, 53, 56, 59, 63, 66, 70, 73, 76, 79, 82, 85, 89, 92, 95, 98, 102, 105, 108, 111, 115, 118], "structure_before_relaxing_A": {"symbols": ["O", "O", "O", "O", "O", "O", "O", "O", "O", "O", "O", "O", "O", "O", "O", "O", "O", "O", "O", "O", "O", "O", "O", "O", "O", "O", "O", "O", "O", "O", "O", "O", "O", "Sb", "Sb", "Sb", "Sb", "Sb", "Sb", "Sb", "Sb", "Sb", "Sb", "Sb", "Ag", "Ag", "Ag", "Ag", "Ag", "Ag", "Ag", "Ag", "Ag", "Ag", "Ag", "O", "O", "O", "O", "O", "O", "O", "O", "O", "O", "O", "O", "O", "O", "O", "O", "O", "O", "O", "O", "O", "O", "O", "O", "O", "O", "O", "O", "O", "O", "O", "O", "O", "O", "O", "O", "O", "O", "O", "Sb", "Sb", "Sb", "Sb", "Sb", "Sb", "Sb", "Sb", "Sb", "Sb", "Sb", "Sb", "Sb", "K", "K", "K", "Ag", "Ag", "Ag", "K", "K", "K", "K", "Ag", "Ag", "Ag"], "cell": [[5.521, 0.0, 0.0], [0.0, 5.521, 0.0], [0.0, 0.096385, 47.228904]], "positions": [[1.162077, 1.694035, 46.927372], [1.162077, 1.632699, 7.508293], [1.162077, 1.667748, 15.318118], [3.922577, 1.197898, 8.111358], [3.922577, 1.232947, 15.921183], [1.598423, 4.454535, 46.927372], [1.598423, 4.393199, 7.508293], [1.598423, 4.428248, 15.318118], [4.358923, 3.958398, 8.111358], [4.358923, 3.993447, 15.921183], [0.427172, 0.008762, 1.952456], [0.427172, 0.043811, 9.762281], [0.427172, 0.07886, 17.572106], [2.333328, 2.769262, 1.952456], [2.333328, 2.804311, 9.762281], [2.333328, 2.83936, 17.572106], [1.598423, 1.180374, 4.206445], [1.598423, 1.215423, 12.01627], [1.598423, 1.250472, 19.826095], [4.358923, 1.615175, 3.60338], [4.358923, 1.650224, 11.413205], [4.358923, 1.685273, 19.22303], [1.162077, 3.940874, 4.206445], [1.162077, 3.975923, 12.01627], [1.162077, 4.010972, 19.826095], [3.922577, 4.375675, 3.60338], [3.922577, 4.410724, 11.413205], [3.922577, 4.445773, 19.22303], [5.093828, 0.026286, 5.857369], [5.093828, 0.061335, 13.667194], [3.187672, 2.786786, 5.857369], [3.187672, 2.821835, 13.667194], [3.187672, 2.856884, 21.477019], [0.0, 0.0, -0.0], [0.0, 0.035049, 7.809825], [0.0, 0.070098, 15.61965], [2.7605, 2.795549, 7.809825], [2.7605, 2.830598, 15.61965], [0.0, 0.017524, 3.904913], [0.0, 0.052573, 11.714738], [0.0, 0.087622, 19.524563], [2.7605, 2.778024, 3.904913], [2.7605, 2.813073, 11.714738], [2.7605, 2.848122, 19.524563], [2.757828, 0.008762, 1.952456], [2.757828, 0.043811, 9.762281], [2.757828, 0.07886, 17.572106], [0.002672, 2.769262, 1.952456], [0.002672, 2.804311, 9.762281], [0.002672, 2.83936, 17.572106], [2.763172, 0.026286, 5.857369], [2.763172, 0.061335, 13.667194], [5.518328, 2.786786, 5.857369], [5.518328, 2.821835, 13.667194], [5.518328, 2.856884, 21.477019], [1.206011, 1.65084, 23.134811], [1.206011, 1.65084, 31.058468], [1.206011, 1.65084, 38.982125], [3.963965, 1.299883, 23.45796], [3.963965, 1.299883, 31.381617], [3.963965, 1.299883, 39.305274], [3.963965, 1.203498, 2.7e-05], [1.557035, 4.413887, 23.457907], [1.557035, 4.413887, 31.381564], [1.557035, 4.413887, 39.305221], [4.314989, 4.06293, 23.781055], [4.314989, 4.06293, 31.704712], [4.314989, 4.06293, 39.628369], [4.314989, 3.966545, 0.323122], [0.154181, 0.383141, 25.438847], [0.154181, 0.383141, 33.362504], [0.154181, 0.383141, 41.286161], [2.473691, 2.702764, 25.438847], [2.473691, 2.702764, 33.362504], [2.473691, 2.702764, 41.286161], [1.206011, 1.65084, 27.742884], [1.206011, 1.65084, 35.666541], [1.206011, 1.65084, 43.590198], [3.963965, 1.299883, 27.419735], [3.963965, 1.299883, 35.343392], [3.963965, 1.299883, 43.267049], [1.557035, 4.413887, 27.419788], [1.557035, 4.413887, 35.343445], [1.557035, 4.413887, 43.267102], [4.314989, 4.06293, 27.096639], [4.314989, 4.06293, 35.020296], [4.314989, 4.06293, 42.943953], [5.366819, 5.330629, 21.477019], [5.366819, 5.330629, 29.400676], [5.366819, 5.330629, 37.324333], [5.366819, 5.330629, 45.24799], [3.047309, 3.011006, 29.400676], [3.047309, 3.011006, 37.324333], [3.047309, 3.011006, 45.24799], [0.0, 0.096385, 23.457933], [0.0, 0.096385, 31.38159], [0.0, 0.096385, 39.305247], [2.7605, 2.856885, 23.457933], [2.7605, 2.856885, 31.38159], [2.7605, 2.856885, 39.305247], [2.7605, 2.7605, -0.0], [0.0, 0.096385, 27.419762], [0.0, 0.096385, 35.343419], [0.0, 0.096385, 43.267076], [2.7605, 2.856885, 27.419762], [2.7605, 2.856885, 35.343419], [2.7605, 2.856885, 43.267076], [2.799755, 0.057082, 25.438847], [2.799755, 5.578082, 33.362504], [2.799755, 5.578082, 41.286161], [0.030144, 2.826417, 25.438847], [0.030144, 2.826417, 33.362504], [0.030144, 2.826417, 41.286161], [2.721245, 0.135688, 21.477019], [2.721245, 0.135688, 29.400676], [2.721245, 0.135688, 37.324333], [2.721245, 0.135688, 45.24799], [5.490856, 2.887353, 29.400676], [5.490856, 2.887353, 37.324333], [5.490856, 2.887353, 45.24799]]}, "structure_after_relaxing_A": {"symbols": ["O", "O", "O", "O", "O", "O", "O", "O", "O", "O", "O", "O", "O", "O", "O", "O", "O", "O", "O", "O", "O", "O", "O", "O", "O", "O", "O", "O", "O", "O", "O", "O", "O", "Sb", "Sb", "Sb", "Sb", "Sb", "Sb", "Sb", "Sb", "Sb", "Sb", "Sb", "Ag", "Ag", "Ag", "Ag", "Ag", "Ag", "Ag", "Ag", "Ag", "Ag", "Ag", "O", "O", "O", "O", "O", "O", "O", "O", "O", "O", "O", "O", "O", "O", "O", "O", "O", "O", "O", "O", "O", "O", "O", "O", "O", "O", "O", "O", "O", "O", "O", "O", "O", "O", "O", "O", "O", "O", "O", "Sb", "Sb", "Sb", "Sb", "Sb", "Sb", "Sb", "Sb", "Sb", "Sb", "Sb", "Sb", "Sb", "K", "K", "K", "Ag", "Ag", "Ag", "K", "K", "K", "K", "Ag", "Ag", "Ag"], "cell": [[5.521, 0.0, 0.0], [0.0, 5.521, 0.0], [0.0, 0.096385, 47.228904]], "positions": [[1.17548, 1.680368, 46.871388], [1.162077, 1.632699, 7.508293], [1.156965, 1.673067, 15.326311], [3.922577, 1.197898, 8.111358], [3.916326, 1.227947, 15.920245], [1.598403, 4.436675, 47.137272], [1.598423, 4.393199, 7.508293], [1.603018, 4.434067, 15.317304], [4.358923, 3.958398, 8.111358], [4.36913, 3.983975, 15.913101], [0.380047, 0.108635, 1.953923], [0.427172, 0.043811, 9.762281], [0.400837, 0.079002, 17.564946], [2.374609, 2.638352, 1.954818], [2.333328, 2.804311, 9.762281], [2.356986, 2.868512, 17.561068], [1.601919, 1.174076, 4.234435], [1.598423, 1.215423, 12.01627], [1.550031, 1.310705, 19.719415], [4.377625, 1.637993, 3.656017], [4.358923, 1.650224, 11.413205], [4.342454, 1.68156, 19.305418], [1.145351, 3.927754, 4.143872], [1.162077, 3.975923, 12.01627], [1.173973, 4.02639, 19.791011], [3.907879, 4.387252, 3.578035], [3.922577, 4.410724, 11.413205], [3.917272, 4.46507, 19.263702], [5.09672, -0.003674, 5.858371], [5.093828, 0.061335, 13.667194], [3.179336, 2.813992, 5.858828], [3.187672, 2.821835, 13.667194], [3.109846, 2.912435, 21.490697], [0.017068, -0.004925, -0.002249], [0.0, 0.035049, 7.809825], [-0.001896, 0.068641, 15.615907], [2.7605, 2.795549, 7.809825], [2.761945, 2.832435, 15.614998], [-0.004233, 0.02394, 3.905238], [0.0, 0.052573, 11.714738], [0.011765, 0.090559, 19.520332], [2.761607, 2.774116, 3.906382], [2.7605, 2.813073, 11.714738], [2.750649, 2.858835, 19.514838], [2.759673, 0.022079, 1.93881], [2.757828, 0.043811, 9.762281], [2.752947, 0.079648, 17.568762], [0.010178, 2.772111, 1.945645], [0.002672, 2.804311, 9.762281], [-0.003517, 2.828877, 17.586584], [2.76597, 0.02215, 5.860548], [2.763172, 0.061335, 13.667194], [5.522602, 2.792058, 5.854299], [5.518328, 2.821835, 13.667194], [5.515077, 2.851287, 21.502865], [1.210977, 1.65195, 23.161781], [1.206011, 1.65084, 31.058468], [1.207105, 1.65087, 38.981456], [3.959197, 1.292358, 23.54479], [3.963965, 1.299883, 31.381617], [3.965784, 1.298866, 39.311775], [3.926344, 1.152225, 0.147279], [1.548103, 4.399284, 23.41462], [1.557035, 4.413887, 31.381564], [1.560029, 4.413632, 39.298477], [4.316849, 4.061825, 23.764195], [4.314989, 4.06293, 31.704712], [4.317762, 4.061461, 39.62822], [4.350045, 3.931504, 0.306765], [0.174205, 0.353197, 25.450051], [0.154181, 0.383141, 33.362504], [0.170104, 0.370979, 41.284081], [2.456036, 2.721398, 25.449238], [2.473691, 2.702764, 33.362504], [2.469208, 2.713556, 41.285578], [1.205683, 1.644213, 27.748992], [1.206011, 1.65084, 35.666541], [1.219558, 1.649734, 43.581404], [3.963549, 1.295249, 27.409643], [3.963965, 1.299883, 35.343392], [3.975728, 1.303716, 43.231971], [1.55473, 4.406535, 27.445586], [1.557035, 4.413887, 35.343445], [1.56513, 4.411525, 43.299634], [4.313846, 4.057063, 27.102034], [4.314989, 4.06293, 35.020296], [4.323156, 4.066445, 42.942751], [5.311104, 5.532045, 21.496575], [5.360265, 5.331862, 29.404745], [5.366819, 5.330629, 37.324333], [5.34057, 5.370993, 45.24472], [3.053002, 3.00505, 29.403571], [3.047309, 3.011006, 37.324333], [3.096929, 2.966718, 45.248939], [0.001116, 0.100682, 23.470438], [0.0, 0.096385, 31.38159], [0.002666, 0.094764, 39.304436], [2.766805, 2.844576, 23.4709], [2.7605, 2.856885, 31.38159], [2.762138, 2.856624, 39.304582], [2.757204, 2.762558, -0.000548], [-0.000378, 0.089791, 27.426571], [0.0, 0.096385, 35.343419], [0.009025, 0.100536, 43.264731], [2.758451, 2.851862, 27.426377], [2.7605, 2.856885, 35.343419], [2.772319, 2.856574, 43.264974], [2.789433, 0.037851, 25.44999], [2.799755, 5.578082, 33.362504], [2.800508, 5.573564, 41.286097], [0.023054, 2.820578, 25.445777], [0.030144, 2.826417, 33.362504], [0.033101, 2.824351, 41.284352], [2.759022, 0.074809, 21.502142], [2.723316, 0.134779, 29.404114], [2.721245, 0.135688, 37.324333], [2.744981, 0.156799, 45.24261], [5.491783, 2.884848, 29.403201], [5.490856, 2.887353, 37.324333], [5.506561, 2.906354, 45.229839]]}}, "run_times": ["r²SCAN relaxation of a strained layer in the DFT code, 4 runs (20 atoms): 26 to 48 s each on 16 vCPUs (AMD EPYC).", "r²SCAN bands and permittivity of a strained layer in the DFT code, 2 runs (20 atoms): 71 to 158 s each on 16 vCPUs (AMD EPYC, Intel Xeon).", "r²SCAN, HSE06, dielectric-dependent hybrid and spin–orbit levels of a strained layer in the DFT code, 2 runs (20 atoms): 135 to 201 s each on 16 vCPUs (AMD EPYC, Intel Xeon).", "r²SCAN relaxation of the superlattice (120 atoms): 246 s on 16 vCPUs (Intel Xeon)."]}